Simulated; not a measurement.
{"formula": "Ti4NiRu3", "space_group": "Pmmm", "property": "Mössbauer parameters", "of": {"nucleus": "99Ru"}, "method": {"name": "r²SCAN", "program": "dft", "known_error": "In our tests its isomer shifts missed 11 measured ones by 0.06 mm/s on average, of a range of 1.9."}, "notes": ["The parameters are for atoms at rest. Velocities are for the γ ray of 89.4 keV. The coupling is eQVzz, for the excited level's tabulated quadrupole moment Q of +231 mb (Stone, IAEA, INDC(NDS)-0833, 2021). A site's number counts its element's sites in the structure's order.", "The hyperfine field rests on the calculated magnetic order, leaves out its orbital and dipolar parts, which can be as large, and isn't given as a value. In our tests on two oxides, with parallel spins, it was 0.9 and 2.9 times the measured one.", "The isomer shift is against Ru metal, from the density at the nucleus by a straight line that is fitted to the measured shifts of 11 sites. Four of those are complex ions, which we calculated in salts of our own choice. We haven't compared this nucleus's calculated couplings with measured ones.", "The gradients are those of the magnetic state, whose order, uneven filling of the orbitals or slight distortion can give a site a gradient or an asymmetry that the structure's symmetry forbids.", "Where the asymmetry is near 1, the signs and Vzz's axis say little.", "The remaining notes are on the crystal's structure and ground state.", "r²SCAN can give a metal moments that are too large, or that the real one lacks, and can choose the wrong order."], "values": {"sites": {"Ru1": {"isomer_shift_mm_per_s": 0.03, "quadrupole_coupling_mm_per_s": -0.05, "Vzz_1e21_V_per_m2": -0.65, "asymmetry": 0.87, "Vzz_axis": "along c", "contact_hyperfine_field_T": null}, "Ru2": {"isomer_shift_mm_per_s": 0.1, "quadrupole_coupling_mm_per_s": -0.04, "Vzz_1e21_V_per_m2": -0.46, "asymmetry": 0.05, "Vzz_axis": "along a", "contact_hyperfine_field_T": null}}, "mean_isomer_shift_mm_per_s": 0.08}, "structure": {"cell": {"a": 3.072, "b": 4.301, "c": 8.607}, "sites": [["Ti", "1a", 0, 0, 0], ["Ti", "1c", 0, 0, 0.5], ["Ti", "2r", 0, 0.5, 0.2474], ["Ni", "1f", 0.5, 0.5, 0], ["Ru", "1h", 0.5, 0.5, 0.5], ["Ru", "2s", 0.5, 0, 0.2471]], "relaxed_in": "r²SCAN", "starting_structure": "a calculated one from the Alexandria database"}, "ground_state": {"method": "r²SCAN", "program": "dft", "energy_above_hull_meV_per_atom": 31, "magnetic_order": "antiferromagnetic"}, "notes_on_the_results": {"notes": ["At Ru1 the calculation gives a contact hyperfine field of zero.", "At Ru2, a coarser mesh of k-points changes the quadrupole coupling by 0.01 mm/s.", "At Ru2 the calculation gives a contact hyperfine field of zero.", "By Löwdin's projections, Ru1's d orbitals hold 7.44 electrons, and dxy + dx²−y² − (dxz + dyz)/2 − dz² is 0.00, with z along the axis of Vzz; Ru2's d orbitals hold 7.44 electrons, and dxy + dx²−y² − (dxz + dyz)/2 − dz² is +0.01, with z along the axis of Vzz. These counts move charge from anions to cations, so they compare only between sites with like neighbours, and to about 0.03 electron. A positive imbalance makes Vzz more positive, but uneven p orbitals, which aren't counted, often outweigh it."]}, "run_times": {"this_property": ["r²SCAN single point with electric field gradients, 2 runs (16 atoms, spin-polarised): 41 s (384 k-points) and 62 s (864 k-points) on 16 vCPUs (AMD EPYC).", "r²SCAN single point (16 atoms, 384 k-points, spin-polarised): 52 s on 16 vCPUs (AMD EPYC).", "Together these used 41 vCPU-minutes."]}}